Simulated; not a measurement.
{"formula": "HgCdS2", "space_group": "Pmn2_1", "property": "large polarons", "method": {"name": "r²SCAN+rVV10, by Fröhlich's model and Feynman's solution of it, from the band masses, the Born charges and the vibrations at Γ, with the response to a field in r²SCAN", "program": "dft", "known_error": "In our tests on six simple semiconductors and halides, the electrons' coupling lay within 20% of the value that follows from measurements in five (listed by Devreese, arXiv:cond-mat/0004497) and was half of it in CuCl (whose measured phonon we took from memory), and holes, edges of d or f bands and compounds of Pb, Bi or Po weren't tested."}, "notes": ["Spin–orbit coupling is left out. Where an edge is made of the levels of Hg, other than s levels, it can change that carrier's mass severalfold, and the other values change with the mass.", "Masses are in electron masses, at the polar phonons' energy from each band edge, and α is the Fröhlich coupling. The model leaves out short-range forces, which can trap a carrier whatever its α.", "The remaining notes are on the crystal's structure and ground state.", "Without spin–orbit coupling, a narrow gap in r²SCAN+rVV10 of a compound of Sb, Te, Hg or Tl can be too wide as well as too narrow."], "caution": "Some of these results are doubtful; see the notes after them.", "structure": {"cell": {"a": 4.162, "b": 7.18, "c": 6.78}, "sites": [["Hg", "2a", 0, 0.0849, 0], ["Cd", "2a", 0, 0.4174, 0.4981], ["S", "2a", 0, 0.0846, 0.6222], ["S", "2a", 0, 0.4207, 0.1242]], "relaxed_in": "r²SCAN+rVV10", "starting_structure": "a calculated one from the Alexandria database"}, "values": {"electron_frohlich_coupling": 0.44, "electron_polaron_binding_meV": 12, "electron_polaron_mass_m_e": 0.092, "hole_frohlich_coupling": 1.16, "hole_polaron_binding_meV": 33, "hole_polaron_mass_m_e": 0.78, "mean_longitudinal_polar_phonon_meV": 27}, "ground_state": {"method": "r²SCAN+rVV10", "program": "dft", "energy_above_hull_meV_per_atom": 25, "magnetic_order": "none"}, "notes_on_the_results": {"notes": ["ε∞ is 7.10 and ε₀ is 13.4, and 1/ε∞ − 1/ε₀, as a mean over directions, is 0.0660. The longitudinal polar modes that screen most lie between 28 and 34 meV.", "Electrons, at Γ: the conductivity mass is 0.085, and α uses ⟨√m⟩² = 0.082. Summed over the polar modes, α is 0.44, and with a mean phonon of 27 meV the length √(ħ/2mω) is 41.2 Å. The polaron is bound by 12.1 meV, and its mass is 0.092.", "Holes, at Γ: the conductivity mass is 0.58, and α uses ⟨√m⟩² = 0.58. Summed over the polar modes, α is 1.16, and with a mean phonon of 28 meV the length √(ħ/2mω) is 15.4 Å. The polaron is bound by 32.5 meV, and its mass is 0.78. With the band's anisotropy, the coupling adds to the polaron's mass, to first order, as α = 1.65 would in a round band. By direction and band, the masses run from about 0.089 to 1.5 or more, so one mass stands for them only roughly.", "Each band within 0.12 eV of an edge is calculated out to 0.4 Å⁻¹ from it, and interpolated smoothly between the calculated directions. The conductivity mass is from the carriers' mean squared speed in those bands, by Boltzmann's weights. Their kT is set to two fifths of the phonons' energy, so that a parabolic band's current would be carried at that energy.", "For the coupling and the range of masses, a band is taken as a parabola in each direction, which understates α and the polaron's mass where it flattens further out. Where it doesn't reach the phonons' energy, the parabola is fitted where it comes nearest to that, and is rough. In the coupling, a split-off band counts by its Boltzmann factor at 300 K, or is left out if it's over 0.04 eV away and flat in some direction. A polaron's mass is the conductivity mass times the factor that Feynman's whole solution gives for the ellipsoid that best fits its band.", "The lowest vibration at Γ, at 20 cm⁻¹, is too near zero to tell whether the crystal would distort.", "With so narrow a calculated gap, ε∞ and a light band's mass can be far off, and the polarons' values with them."]}, "run_times": {"this_property": ["r²SCAN+rVV10 finite-difference Γ-point phonons with their ground state (8 atoms, 180 k-points): 73 s on 16 vCPUs (AMD EPYC).", "r²SCAN DFPT permittivity and Born charges with their ground state (8 atoms, 180 k-points, further k-points of its own for the field's response): 51 s on 16 vCPUs (AMD EPYC).", "r²SCAN+rVV10 single point with band energies (8 atoms, 128 k-points, bands at 56 k-points): 21 s on 4 vCPUs (AMD EPYC).", "Together these used 34 vCPU-minutes."]}}